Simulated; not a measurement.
{"formula": "W9CoAl3C3", "space_group": "P6_3/mmc", "property": "magnetic ground state among collinear orders", "method": {"name": "r²SCAN", "program": "dft", "known_error": "On metals of V to Ni other than oxides and halides in our tests, it told rightly whether a magnet has a net moment or is an antiferromagnet in 82 of 96, made strong magnets' net moments 14% too large on average, and gave moments to 13 of 22 that have no magnetic order. Its competing phases and elements may have used any of our builds. Put on one zero, their energies agreed within 0.13 meV per atom in nine of ten, but about one magnetic run in fifty ended in another state."}, "notes": ["The moments are spins alone, and a site's is that within a sphere whose radius is about 0.4 of its atom's shortest bond.", "A label such as W2 counts that element's sites, in the structure's order.", "The values with spin–orbit coupling rest on a further run, with no atom moved and the spins started along c. All the others leave it out.", "r²SCAN puts the magnetic metals Cr, Fe and Co too low in energy beside many of their compounds, so one that has been made can seem unstable, most of all where that element is among its competing phases.", "Plain r²SCAN's moments in the antiferromagnetic metals that we tested were about right where the measured ones are large, but 1 to 2 μB too high where those are about 2 μB or less. Plain r²SCAN also gives moments, small or large, to many metals that have no magnetic order."], "caution": "Some of these results are doubtful; see the notes after them.", "values": {"magnetic_order": "antiferromagnetic", "kind_of_order_is_decided_in_this_method": true, "net_moment_μB_per_formula_unit": 0.0, "site_moments_μB": {"W2": [0.07, -0.07], "Co": [1.1, -1.1]}, "with_spin_orbit": {"sizes_of_spin_moments_μB": {"Co": 1.1}}, "without_it_on_the_same_k_points": {"sizes_of_spin_moments_μB": {"Co": 1.12}}, "list_of_orders": [{"order": "spins opposed in half of the Co–Co pairs at 3.90 Å and none at 7.91 Å", "energy_meV_per_magnetic_atom": -8.2}, {"order": "the ground state's order (spins opposed in all of the Co–Co pairs at 3.90 Å and none at 7.91 Å)", "energy_meV_per_magnetic_atom": -2.8}, {"order": "parallel spins", "energy_meV_per_magnetic_atom": 0}, {"order": "spins opposed in half of the Co–Co pairs at 3.90 Å and 2/3 at 7.91 Å", "energy_meV_per_magnetic_atom": 38}]}, "structure": {"cell": {"a": 7.904, "c": 7.801}, "sites": [["W", "6h", 0.4485, 0.897, 0.25], ["W", "12k", 0.2027, 0.4054, 0.5704], ["Co", "2a", 0, 0, 0], ["Al", "6h", 0.1102, 0.2204, 0.25], ["C", "6g", 0.5, 0, 0]], "relaxed_in": "r²SCAN", "starting_structure": "a calculated one from the Open Quantum Materials Database"}, "ground_state": {"method": "r²SCAN", "program": "dft", "energy_above_hull_meV_per_atom": 73}, "notes_on_the_results": {"notes": ["By their coarse meshes of k-points, the list's energies can be several meV off.", "Spins are opposed in all of the Co–Co pairs at 3.90 Å. The spins form alternating (001) layers, 3.9 Å apart.", "This is the lowest state found from seven collinear starts. The list's distances and energies, per Co, are from rougher runs with fewer k-points, on the structure relaxed from parallel spins. With the two compared states relaxed and with the full k-points, this state lies 8.5 meV per Co below parallel spins. The order that is lowest in the list ends 1.1 meV per Co above this one. The list leaves out further states, from +40 up."]}}